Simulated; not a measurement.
{"formula": "Ba2Pt6InGe", "space_group": "C2/m", "property": "relaxed structure and formation energy", "method": {"name": "r²SCAN", "program": "our DFT code", "known_error": "On alloys and other crystals with few anions or none in our tests, it missed measured formation enthalpies by 0.05 eV per atom and volumes by 1.5% on average. Its competing phases and elements may have used any of our builds. Put on one zero, their energies agreed within 0.13 meV per atom in nine of ten, but about one magnetic run in fifty ended in another state."}, "notes": ["A learned potential took the relaxation's first steps, and DFT finished it. No distortion of lower symmetry was looked for, except any that an order of spins or orbitals brings, so the crystal may be unstable against one.", "The values with spin–orbit coupling rest on a further run, with no atom moved. All the others leave it out. In our tests on six compounds, our DFT code and VASP differed by 0.01 eV per atom on average in the coupling's effect on the formation energy.", "The hull is built from a list of measured and predicted phases of these elements, in the same method. Most of those were relaxed by a learned potential and then loosely by DFT, which in a few left the potential's cell as it was.", "In our tests the cohesive energies of 22 transition metals missed by 0.4 eV per atom on average, and a compound carries its elements' errors in proportion.", "The states at the Fermi level are averaged over about 0.1 eV.", "A label such as Pt1 counts that element's sites, in the structure's order.", "The formation energy is relative to bcc Ba, fcc Pt, tetragonal In and diamond Ge.", "Our list of phases has no other structure of this formula, so none was compared."], "structure": {"cell": {"a": 12.449, "b": 5.632, "c": 8.606, "beta": 130.38}, "sites": [["Ba", "4i", 0.2521, 0, 0.8064], ["Pt", "4i", 0.251, 0, 0.3861], ["Pt", "8j", 0.0307, 0.2462, 0.2957], ["In", "2a", 0, 0, 0], ["Ge", "2d", 0, 0.5, 0.5]], "relaxed_in": "r²SCAN", "before_relaxation": {"source": "a calculated one from the Alexandria database", "space_group": "C2/m", "cell": {"a": 12.56, "b": 5.692, "c": 8.695, "beta": 130.52}, "sites": [["Ba", "4i", 0.2532, 0, 0.8052], ["Pt", "4i", 0.251, 0, 0.3906], ["Pt", "8j", 0.0289, 0.2461, 0.2941], ["In", "2a", 0, 0, 0], ["Ge", "2d", 0, 0.5, 0.5]]}}, "values": {"formation_energy_eV_per_atom": -0.726, "energy_above_hull_meV_per_atom": 44, "cohesive_energy_eV_per_atom": 5.17, "band_gap_eV": 0.0, "states_at_fermi_level_per_eV_per_atom": 0.33, "unenhanced_sommerfeld_coefficient_mJ_per_K2_per_mol_of_atoms": 0.77, "density_g_per_cm3": 11.8, "volume_Å3_per_atom": 22.98, "magnetic_order": "none", "formation_energy_with_spin_orbit_eV_per_atom": -0.682, "band_gap_with_spin_orbit_eV": 0.0, "states_at_fermi_level_with_spin_orbit_per_eV_per_atom": 0.37, "dimensions_of_bonding": 3, "is_polar": false, "nearest_neighbours_Å": {"Pt–Ge": 2.48, "Pt–In": 2.7, "Ba–Pt": 3.25}, "neighbours": {"Ba": "11 Pt at 3.25 to 3.63 Å and 2 In at 3.68 Å", "Pt1": "1 Ge at 2.58 Å, 4 Pt at 2.70 Å, 1 In at 2.71 Å and 3 Ba (2 at 3.25 and 1 at 3.61 Å) [2 more Pt at 3.44 Å]", "Pt2": "1 Ge at 2.48 Å, 4 Pt (2 at 2.70, 1 at 2.77 and 1 at 2.86 Å), 1 In at 2.70 Å and 4 Ba at 3.33 to 3.63 Å", "In": "6 Pt (4 at 2.70 and 2 at 2.71 Å) and 4 Ba at 3.68 Å", "Ge": "6 Pt (4 at 2.48 and 2 at 2.58 Å)"}, "shortest_distances_of_other_pairs_Å": {"Ba–Ge": 3.74}, "lowest_mixture_of_other_formulas": [{"formula": "BaPt3Ge", "space_group": "P4mm", "share_of_atoms": 0.375, "formation_energy_eV_per_atom": -0.77, "structure_is_from": "our own calculations"}, {"formula": "BaPt2", "space_group": "Fd-3m", "share_of_atoms": 0.3, "formation_energy_eV_per_atom": -0.863, "structure_is_from": "the Materials Project"}, {"formula": "Pt3In2", "space_group": "P6_3/mmc", "share_of_atoms": 0.25, "formation_energy_eV_per_atom": -0.583, "structure_is_from": "the Materials Project"}, {"formula": "BaPtGe", "space_group": "P2_13", "share_of_atoms": 0.075, "formation_energy_eV_per_atom": -1.021, "structure_is_from": "the Materials Project"}], "energy_above_that_mixture_meV_per_atom": 44}, "notes_on_the_results": {"notes": ["No lower state came from starting with parallel spins."]}, "run_times": {"relaxation_and_ground_state": ["The learned potential PET-MAD, first guess at the structure, which DFT may not use (10 atoms): 15 s on 4 vCPUs (AMD EPYC).", "Our DFT code, r²SCAN single point, 2 runs (10 atoms): 14 s (45 k-points, spin-polarised) and 14 s (160 k-points, light settings) on 4 vCPUs (Intel Xeon).", "Our DFT code, r²SCAN single point, 3 runs (10 atoms): from 5 s to 19 s (both of those: 160 k-points, spin-polarised, light settings) on 16 vCPUs, summing to 38 s.", "Our DFT code, r²SCAN relaxation (10 atoms, 180 k-points, 6 steps): 22 s on 16 vCPUs (Intel Xeon).", "Our DFT code, r²SCAN single point with band energies (10 atoms, 200 k-points, bands at 300 k-points): 10 s on 16 vCPUs (AMD EPYC).", "Our DFT code, r²SCAN single point with density of states (10 atoms, 75 k-points, 600-point k-mesh for the density of states): 16 s on 16 vCPUs (Intel Xeon).", "Our DFT code, r²SCAN+SOC single point with density of states (10 atoms, 75 k-points, 600-point k-mesh for the density of states): 25 s on 16 vCPUs (AMD EPYC).", "Together these used 32 vCPU-minutes."]}}